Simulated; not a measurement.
{"property": "formation energy and charge levels of a defect in a 2D semiconductor or insulator", "host": "monolayer PtSe₂ (1T)", "formula": "PtSe2", "defect": "Cr on a site of Pt beside an adatom of H", "symbol": "Cr_Pt–H_ad", "series": ["Atoms on a site of Pt, beside an adatom of H, in monolayer PtSe₂, with what is put in changing", "Monolayers with Cr on the site of a cation beside H as an adatom, with the host changing"], "method": "Plane-wave PAW DFT in our DFT code, on a free-standing monolayer that repeats only in its plane, with no symmetry and no vibrations. r²SCAN+rVV10 made 139 rough relaxations in a cell of 36 sites at one k-point, from different sites, remade bonds, random moves and net spins, and from the lowest neutral shapes among 120 relaxations in a learned potential. The search had no starts from the learned potential PET-MAD. In 3,051 other cases its starts gave a neutral form over 0.1 eV (4% of a typical gap) below the other first starts' in 1.0%, and such a form of another defect in 2.4%. That test covered only neutral states. r²SCAN+rVV10 relaxed the lowest few at each charge in the main cell of 75 sites at Γ, and HSE06, which has no dispersion here, relaxed the lowest few of those, and each charge's shape at the next. r²SCAN+rVV10 also tried HSE06's lowest. rev-vdW-DF2 relaxed only r²SCAN+rVV10's lowest, or failing that HSE06's. Each of these three functionals has its own lattice, which is held. Forces were brought under 0.025 eV/Å. The charges from −2 to +2 were tried. The screened hybrid is a single point on HSE06's structure. It is r²SCAN with a share of exact exchange that follows the sheet's calculated screening, from 6% at short range to 100% at long range. Spin–orbit coupling is only in the values that name it, which are single points with any moment along the normal. Each listed charge's lowest state in the main cell was tested by our DFT code's search for lower electronic states. A charged cell is corrected to a lone defect by our own form of the dielectric-slab correction (after Komsa and others, Phys. Rev. X 4, 031044), with r²SCAN+rVV10's static polarisabilities and the far atoms' potentials. VASP 6.6.1 repeated r²SCAN+rVV10's structures as single points.", "lab_check_and_known_error": "This kind missed its lab check for levels, sites and ionisation energies, and passed it for the type of doping. The levels were measured by tunnelling in Mo and W dichalcogenides on substrates, while these sheets are free, and are themselves uncertain by 0.1 to 0.35 eV. With spin–orbit shifts added, HSE06's one-electron levels missed 21 measured depths by 0.30 eV on average (14% of the gap, against a mark of 10%), mostly by being shallower, and ordered 87% of clearly different pairs rightly. Its charge transition levels missed 12 by 0.29 eV (15%), the screened hybrid's by 0.27 (14%), and both ordered only 55% rightly. HSE06 had the measured type of doping in 24 of 26 cases, and the site, shape or spin in 10 of 14, some of them measured on thicker crystals, and two hosts' ionisation energies missed by 3% on average. Before doubtful measurements were set aside those were 25 of 29, 10 of 15 and, for three hosts, 6%. No formation energy was checked against a measurement. In r²SCAN+rVV10, and mostly in Mo and W dichalcogenides, a cell about twice as large moved formation energies and levels by 0.02 eV on average (under 1% of the mean energy or gap), though a shallow carrier's can move by 0.2. In that functional VASP repeated 49 formation energies to 0.02 eV on average (0.7% of their mean size), and 99 levels to under 0.01 eV (0.3% of the gap). In 59 cases from across this kind, a search with three times the starts found an HSE06 state that was over 0.1 eV lower (4% of a typical gap) at 10 of 195 charges, by up to 0.85 eV, though at none in a Mo or W dichalcogenide.", "definitions": "A defect counts as named while its guests stay near their sites and no other atom leaves its own by most of a bond. Other defects of the same atoms, such as swaps, weren't searched in full. Charge transition levels are thermodynamic, between the lowest shapes and spins found at each charge, and include the weakly screened energy of charging a sheet in vacuum. Of the band gaps, only the screened hybrid's and G₀W₀'s have that energy too, so a level just beyond another method's edge (a negative depth) can be inside a free sheet's gap. The screened hybrid's depths can be a few tenths of an eV too large, as its gap is mostly wider than G₀W₀'s and lacks spin–orbit coupling. A substrate or a dielectric would narrow the gap, and make donors and acceptors shallower. A carrier spreads over the cell if its mean weight on the outer half of the atoms is over 60% of that on all. A charge that is only such a carrier isn't counted, and a method that doesn't hold a charge has no value for its levels. A defect that is positive at mid-gap acts as a donor, and one that is negative as an acceptor, while a neutral one may still be a deep trap. There two charges are given where a level lies within 0.1 eV, and a neutral defect's spread carrier counts as given up. The screening length is 2π times the in-plane polarisability. One-electron levels are Kohn–Sham eigenvalues above that method's valence band, aligned by the far atoms with no charge correction. They're among the ten bands on either side of the last filled one, less those that spread over the cell. Without spin or spin–orbit coupling each holds two electrons. HSE06's solid reservoirs have r²SCAN+rVV10's cells, which are scaled to its own minimum unless they hold layers, chains or molecules. In a limit that is rich in one of the host's elements, the monolayer sets the other's, and no further compound is considered. A method in which the monolayer is unstable against its elements has no such limits. Heights count from the bent sheet, and nearest atoms are in Å from the defect's middle, with z along the normal. Moments are Hirshfeld's. A small v is a vacancy.", "notes": ["HSE06 suits metals poorly, so its formation energies that rest on metallic Pt are less sure, though the levels don't rest on that. In HSE06, r²SCAN+rVV10 and rev-vdW-DF2 that metal has a cohesion of about 4.9, 6.1 and 5.9 eV an atom.", "The functionals differ over magnetic metals, and HSE06 suits them least, so formation energies from metallic Cr are less sure, though the levels don't rest on that. In HSE06, r²SCAN+rVV10 and rev-vdW-DF2 that metal has 3.2, 2.4 and 0.7 μB, and a cohesion of 2.8, 3.7 and 4.3 eV an atom.", "Cr_Pt–H_ad(+1) has opposed moments in HSE06, which favours them, so it may be a broken-symmetry stand-in for the true spin state. Its largest moment is 3.1 μB there, and 2.9 in r²SCAN+rVV10.", "Cr_Pt–H_ad(+1) ended with another shape in rev-vdW-DF2 than it started with.", "Cr_Pt–H_ad(-1) has another spin within 0.05 eV in HSE06, so its spin is undecided.", "Cr_Pt–H_ad(-1) has opposed moments in HSE06, which favours them, so it may be a broken-symmetry stand-in for the true spin state. Its largest moment is 3.1 μB there, and 3.0 in r²SCAN+rVV10.", "At the charge +2, HSE06 didn't hold a further hole at the defect.", "In HSE06 the level to the charge -2 lies well inside the conduction band, and isn't listed."], "host_values": {"lattice_constants_Å": {"HSE06": [3.692], "r²SCAN+rVV10": [3.684], "rev-vdW-DF2": [3.719]}, "bonds_in_HSE06_Å": {"Pt–Se": [2.5]}, "band_gap_eV": {"HSE06": 1.98, "screened hybrid": 2.47, "r²SCAN+rVV10": 1.57, "rev-vdW-DF2": 1.3, "r²SCAN+rVV10 with spin–orbit coupling": 1.4, "G₀W₀ from r²SCAN, on HSE06's structure": 2.35}, "valence_band_from_the_vacuum_eV": {"HSE06": -6.13, "screened hybrid": -6.44, "r²SCAN+rVV10": -5.95, "rev-vdW-DF2": -5.86, "r²SCAN+rVV10 with spin–orbit coupling": -5.75}, "static_screening_length_in_r²SCAN+rVV10_Å": 45.9, "formation_energy_eV_per_formula_unit": {"HSE06": -1.55, "r²SCAN+rVV10": -1.06, "rev-vdW-DF2": -0.88}}, "formation_energy_when_neutral_eV": {"from bcc Cr, H₂ gas and fcc Pt": {"HSE06": -0.14, "r²SCAN+rVV10": -0.25, "rev-vdW-DF2": 0.44, "r²SCAN+rVV10 in VASP": -0.23}, "on the two limits": "They are lower bounds, since a guest's own compounds with the host's elements may form first, which can raise them by several eV.", "Pt-rich, with Cr from bcc Cr and H from H₂ gas": {"HSE06": -0.14, "r²SCAN+rVV10": -0.25, "rev-vdW-DF2": 0.44}, "Se-rich, with Cr from bcc Cr and H from H₂ gas": {"HSE06": -1.69, "r²SCAN+rVV10": -1.31, "rev-vdW-DF2": -0.44}}, "energy_to_part_it_into_its_two_neutral_defects_eV": {"HSE06": 1.2, "r²SCAN+rVV10": 1.01, "rev-vdW-DF2": 0.82}, "charge_with_the_Fermi_level_at_mid_gap": {"HSE06": "0", "screened hybrid": "0", "r²SCAN+rVV10": "0", "rev-vdW-DF2": "0"}, "charges_stable_within_the_gap": {"HSE06": [0, -1], "screened hybrid": [1, 0, -1]}, "charge_transition_levels": [{"transition": "(+1/0)", "from_the_vacuum_eV": {"HSE06": -6.26, "screened hybrid": -6.21, "r²SCAN+rVV10": -6.09, "rev-vdW-DF2": -5.78, "r²SCAN+rVV10 with spin–orbit coupling": -6.0, "r²SCAN+rVV10 in VASP": -6.09}, "above_the_valence_band_eV": {"HSE06": -0.13, "screened hybrid": 0.23, "r²SCAN+rVV10": -0.14, "rev-vdW-DF2": 0.08, "r²SCAN+rVV10 with spin–orbit coupling": -0.25}, "below_the_conduction_band_eV": {"HSE06": 2.11, "screened hybrid": 2.24, "r²SCAN+rVV10": 1.72, "rev-vdW-DF2": 1.23, "r²SCAN+rVV10 with spin–orbit coupling": 1.64}}, {"transition": "(0/-1)", "from_the_vacuum_eV": {"HSE06": -4.39, "screened hybrid": -4.44, "r²SCAN+rVV10": -4.41, "rev-vdW-DF2": -4.44, "r²SCAN+rVV10 with spin–orbit coupling": -4.4, "r²SCAN+rVV10 in VASP": -4.42}, "above_the_valence_band_eV": {"HSE06": 1.74, "screened hybrid": 2.0, "r²SCAN+rVV10": 1.54, "rev-vdW-DF2": 1.42, "r²SCAN+rVV10 with spin–orbit coupling": 1.35}, "below_the_conduction_band_eV": {"HSE06": 0.24, "screened hybrid": 0.47, "r²SCAN+rVV10": 0.03, "rev-vdW-DF2": -0.12, "r²SCAN+rVV10 with spin–orbit coupling": 0.04}}], "agreement_of_the_methods": "HSE06, r²SCAN+rVV10 and rev-vdW-DF2 disagree on the sign of the formation energy from the elements, and span 0.69 eV, or 157% of the largest. HSE06, screened hybrid, r²SCAN+rVV10 and rev-vdW-DF2 agree on its charge at mid-gap. From the vacuum, the 4 functionals' (+1/0) levels span 0.48 eV, or 24% of HSE06's gap. From the vacuum, the 4 functionals' (0/-1) levels span 0.05 eV, or 3% of HSE06's gap.", "states": [{"charge": 1, "method": "HSE06", "net_spin_μB": 2, "structure": "One Cr lies 0.17 Å sideways from a site of Pt, with 6 Se at 2.45, 2.54 (×2), 2.59 (×2) and 2.62 Å. One H lies 1.37 Å beyond the sheet's outer plane of atoms, leaning from its nearest atom, with 1 Se at 1.48 Å. The Cr and the H are 3.78 Å apart.", "largest_moments_μB": ["Cr 3.09", "Se -0.14", "Se -0.14", "Se -0.14", "Se -0.14", "Se -0.13"], "Bader_charges_e": ["Cr +1.23", "H -0.02"], "one_electron_levels_in_the_gap_eV": {"HSE06": ["0.32: up, empty, 82% on Se, 14% on Pt", "1.93: up, empty, 54% on Se, 32% on Pt, 11% on Cr"], "r²SCAN+rVV10 with spin–orbit coupling": ["0.11: empty", "1.27: empty", "1.39: empty"]}, "charge_correction_eV": 0.74, "nearest_atoms": ["Cr 1.15 0.67 -0.01", "H -1.15 -0.67 2.68", "Se -0.84 -0.48 1.25", "Se 2.91 1.68 -1.39", "Se -0.87 1.62 -1.32", "Se 0.97 -1.56 -1.32", "Se 1.07 2.77 1.41", "Se 2.93 -0.46 1.41", "Pt -0.87 -2.64 0.03", "Pt -2.72 0.57 0.03", "Pt 4.71 0.61 0.01", "Pt 2.88 3.78 0.01", "Pt -0.81 3.73 0.03", "Pt 2.82 -2.56 0.03", "Se -2.71 -3.70 1.33", "Se -4.56 -0.49 1.33"], "next_states_found": [{"higher_by_eV": {"HSE06": 0.06}, "net_spin_μB": 4, "structure": "One Cr lies 0.13 Å sideways from a site of Pt, with 6 Se at 2.47, 2.53 (×2) and 2.58 (×3) Å. One H lies 1.39 Å beyond the sheet's outer plane of atoms, leaning from its nearest atom, with 1 Se at 1.48 Å. The Cr and the H are 3.75 Å apart."}]}, {"charge": 0, "method": "HSE06", "net_spin_μB": 3, "structure": "One Cr lies 0.15 Å sideways from a site of Pt, with 6 Se at 2.47, 2.52 (×2), 2.58 (×2) and 2.61 Å. One H lies 1.37 Å beyond the sheet's outer plane of atoms, leaning from its nearest atom, with 1 Se at 1.48 Å. The Cr and the H are 3.79 Å apart.", "largest_moments_μB": ["Cr 3.07", "Se -0.07"], "Bader_charges_e": ["Cr +1.26", "H -0.04"], "one_electron_levels_in_the_gap_eV": {"HSE06": ["0.09: up, filled, 86% on Se, 11% on Pt", "1.96: up, empty, 57% on Se, 36% on Pt, 5% on Cr"], "r²SCAN+rVV10 with spin–orbit coupling": ["0.10: filled", "1.35: empty"]}, "nearest_atoms": ["Cr 1.16 0.67 0.02", "H -1.16 -0.67 2.70", "Se -0.82 -0.48 1.27", "Se 2.93 1.69 -1.36", "Se 1.02 -1.55 -1.29", "Se -0.83 1.66 -1.29", "Se 1.06 2.79 1.38", "Se 2.95 -0.47 1.38", "Pt -0.83 -2.63 0.05", "Pt -2.69 0.60 0.05", "Pt 4.73 0.60 -0.01", "Pt 2.89 3.80 -0.01", "Se -2.68 -3.69 1.34", "Se -4.54 -0.48 1.34", "Pt -0.81 3.78 0.04", "Pt 2.87 -2.59 0.04"], "next_states_found": [{"higher_by_eV": {"HSE06": 0.16}, "net_spin_μB": 3, "structure": "One Cr lies 0.11 Å along the normal and 0.12 Å sideways from a site of Pt, with 5 Se at 2.46 and 2.54 (×4) Å. From it, that site's other neighbours are 1 Se at 3.17 Å. One H lies 1.71 Å along the normal and 1.01 Å sideways from a site of Pt, with 1 Se at 1.50 Å. The Cr and the H are 2.17 Å apart."}]}, {"charge": -1, "method": "HSE06", "net_spin_μB": 2, "structure": "One Cr lies 0.06 Å along the normal from a site of Pt, with 6 Se at 2.54 (×4), 2.55 and 2.61 Å. One H lies 1.21 Å beyond the sheet's outer plane of atoms, leaning from its nearest atom, with 1 Se at 1.49 Å. Of the host's atoms, these have drawn apart: Pt–Se from 2.50 to 3.09 Å. The Cr and the H are 3.15 Å apart.", "largest_moments_μB": ["Cr 3.08", "Se -0.38", "Pt -0.35", "Se -0.06", "Se -0.05", "Se -0.05", "Se -0.05"], "Bader_charges_e": ["Cr +1.27", "H -0.10"], "one_electron_levels_in_the_gap_eV": {"HSE06": ["0.13 (×2): up, filled, 86% on Se, 12% on Pt", "1.77: up, empty, 57% on Se, 39% on Pt", "0.07: down, filled, 86% on Se, 12% on Pt", "0.11: down, filled, 87% on Se, 11% on Pt", "0.51: down, filled, 66% on Se, 31% on Pt"], "r²SCAN+rVV10 with spin–orbit coupling": ["0.10: filled", "0.13: filled", "0.48: filled", "1.17: empty"]}, "charge_correction_eV": 0.75, "nearest_atoms": ["Cr 0.29 0.94 0.15", "H -0.29 -0.94 2.61", "Se -1.34 -0.31 1.75", "Se -1.56 1.99 -1.25", "Se 2.10 2.01 -1.26", "Se 0.27 -1.21 -1.21", "Se 2.21 -0.13 1.43", "Se 0.26 3.15 1.41", "Se 0.32 -3.36 1.39", "Pt -1.54 -2.25 0.17", "Pt 3.96 0.96 0.04", "Pt -1.58 4.14 0.03", "Pt 2.13 -2.24 0.08", "Pt 2.10 4.14 0.05", "Pt -3.48 1.00 -0.05"], "next_states_found": [{"higher_by_eV": {"HSE06": 0.01}, "net_spin_μB": 4, "structure": "One Cr lies 0.06 Å along the normal and 0.06 Å sideways from a site of Pt, with 6 Se at 2.54 (×4), 2.56 and 2.60 Å. One H lies 1.21 Å beyond the sheet's outer plane of atoms, leaning from its nearest atom, with 1 Se at 1.49 Å. Of the host's atoms, these have drawn apart: Pt–Se from 2.50 to 3.06 Å. The Cr and the H are 3.15 Å apart."}, {"higher_by_eV": {"HSE06": 0.07}, "net_spin_μB": 4, "structure": "One Cr lies 0.05 Å along the normal and 0.06 Å sideways from a site of Pt, with 6 Se at 2.54 (×3), 2.55 (×2) and 2.58 Å. One H lies 0.10 Å beyond the sheet's outer plane of atoms, with 1 Se at 1.54 Å and 1 Pt at 1.92 Å. Of the host's atoms, these have drawn apart: Pt–Se from 2.50 to 3.27 Å. The Cr and the H are 3.13 Å apart."}]}], "lowest_neutral_shapes_of_the_search": [{"method": "r²SCAN+rVV10, roughly, in the small cell", "above_the_lowest_eV": 0.0, "net_spin_μB": 3, "structure": "One Cr lies 0.15 Å sideways from a site of Pt, with 6 Se at 2.45, 2.51 (×2), 2.56 (×2) and 2.61 Å. One H lies 1.37 Å beyond the sheet's outer plane of atoms, leaning from its nearest atom, with 1 Se at 1.48 Å. The Cr and the H are 3.84 Å apart."}, {"method": "r²SCAN+rVV10, roughly, in the small cell", "above_the_lowest_eV": 0.12, "net_spin_μB": 3, "structure": "One Cr lies 0.11 Å along the normal and 0.11 Å sideways from a site of Pt, with 5 Se at 2.45, 2.52 (×2) and 2.54 (×2) Å. From it, that site's other neighbours are 1 Se at 3.11 Å. One H lies 1.68 Å along the normal and 0.96 Å sideways from a site of Pt, with 1 Se at 1.51 Å. The Cr and the H are 2.10 Å apart."}, {"method": "r²SCAN+rVV10, roughly, in the small cell", "above_the_lowest_eV": 0.4, "net_spin_μB": 3, "structure": "One Cr lies on a site of Pt, with 6 Se at 2.50, 2.54 (×2), 2.55 (×2) and 2.61 Å. One H lies 0.37 Å beyond the sheet's outer plane of atoms, with 1 Se at 1.53 Å and 1 Pt at 1.94 Å. The Cr and the H are 3.55 Å apart."}, {"method": "r²SCAN+rVV10, roughly, in the small cell", "above_the_lowest_eV": 1.07, "net_spin_μB": 5, "structure": "One Cr lies 0.07 Å sideways from a site of Pt, with 6 Se at 2.51, 2.54 (×3) and 2.56 (×2) Å. One H lies 1.29 Å beyond the sheet's outer plane of atoms, leaning from its nearest atom, with 1 Se at 1.50 Å. The Cr and the H are 3.22 Å apart."}], "run_times": ["r²SCAN+rVV10 single point in our DFT code (36 atoms): 16 s on 4 vCPUs (AMD EPYC).", "r²SCAN+rVV10 rough relaxations of the search, up to eight in turn, in our DFT code, 24 runs (37 atoms): 122 to 1,600 s each on 4 vCPUs (AMD EPYC 9755).", "relaxations with a learned potential, and not DFT (37 atoms): 6 s on one shared H100.", "r²SCAN+rVV10 single point in our DFT code, 6 runs (75 to 76 atoms): 33 to 184 s each on 16 vCPUs (AMD EPYC, AMD EPYC 9755).", "r²SCAN+rVV10 relaxation in our DFT code, 17 runs (76 atoms): 214 to 638 s each on 16 vCPUs (AMD EPYC 9755, Intel Xeon 6975P-C).", "HSE06 single point in our DFT code (75 atoms): 195 s on 16 vCPUs (AMD EPYC).", "HSE06 relaxation in our DFT code, 18 runs (76 atoms): 17 to 35 s each on one H100.", "HSE06 search for a lower electronic state in our DFT code, 5 runs (76 atoms): 42 to 46 s each on one H100.", "r²SCAN+rVV10 search for a lower electronic state in our DFT code, 6 runs (76 atoms): 420 to 560 s each on 16 vCPUs (AMD EPYC 9755).", "screened hybrid single point in our DFT code (75 atoms): 23 s on one H200.", "screened hybrid single point with a search for a lower electronic state in our DFT code, 4 runs (76 atoms): 76 to 92 s each on one H100.", "rev-vdW-DF2 single point in our DFT code (75 atoms): 33 s on 16 vCPUs (AMD EPYC).", "rev-vdW-DF2 relaxation with a search for a lower electronic state in our DFT code, 4 runs (76 atoms): 307 to 632 s each on 16 vCPUs (AMD EPYC 9755).", "r²SCAN+rVV10 spin–orbit single point in our DFT code (75 atoms): 12 s on one H100.", "r²SCAN+rVV10 spin–orbit single point with a search for a lower electronic state in our DFT code, 4 runs (76 atoms): 28 to 31 s each on one H100."]}